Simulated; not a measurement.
{"formula": "CuMgZnF6", "space_group": "P4_2nm", "property": "lattice thermal conductivity", "of": {"temperature_K": 300}, "method": {"name": "harmonic phonons by finite displacements in r²SCAN", "program": "Our DFT code for the forces and phonopy 4.13 for the interpolation, with our own scripts for the force constants and sums", "known_error": "In our tests of r²SCAN, 11 of 136 crystals with a measured structure had an imaginary mode, and in 7 crystals whose lowest mode was at 20i to 73i cm⁻¹, VASP's lay within 9 cm⁻¹ of it."}, "notes": ["Its magnetic state has less symmetry than its space group, as has any distortion that comes with it, which can split modes, and where it makes two kinds of one named point, the softer is listed.", "The remaining notes are on the crystal's structure and ground state.", "r²SCAN can choose the wrong magnetic order, or give one to a crystal that really has none."], "caution": "Some of these results are doubtful; see the notes after them.", "structure": {"cell": {"a": 4.6, "c": 9.493}, "sites": [["Cu", "2a", 0, 0, 0], ["Mg", "2a", 0, 0, 0.3331], ["Zn", "2a", 0, 0, 0.669], ["F", "4c", 0.1977, 0.1977, 0.1724], ["F", "4c", 0.2041, 0.2041, 0.4975], ["F", "4c", 0.2021, 0.2021, 0.8322]], "relaxed_in": "r²SCAN", "starting_structure": "a calculated one from the Alexandria database"}, "values": {"conductivity_W_per_m_K": null}, "ground_state": {"method": "r²SCAN", "program": "our DFT code", "energy_above_hull_meV_per_atom": 24, "magnetic_order": "antiferromagnetic"}, "notes_on_the_results": {"notes": ["No conductivity was calculated, since the Boltzmann equation needs every phonon to be real.", "There are imaginary modes at 2 of the 8 wavevectors that were calculated. The lowest calculated mode is 20i cm⁻¹ at A. It has 83% of its kinetic energy on F. F moves furthest. So the crystal would probably distort at 0 K, unless zero-point motion prevents it. Heat can make such a structure stable, which harmonic phonons can't show.", "The remaining notes are on the crystal's structure and ground state.", "Without a U, the gap in r²SCAN of a compound with moments on an open d shell can be several times too narrow."]}, "run_times": {"this_property": ["Our DFT code, r²SCAN single point, 245 runs (spin-polarised): from 17 s (36 atoms, 64 k-points) to 2.3 min (72 atoms, 32 k-points) on 16 vCPUs (AMD EPYC), summing to 3.6 h.", "Our DFT code, PBEsol+U single point, 2 runs (36 atoms, 24 k-points, spin-polarised): 30 to 60 s each on 4 vCPUs.", "Our DFT code, PBEsol+U single point (36 atoms, 90 k-points, spin-polarised): 47 s on 16 vCPUs (AMD EPYC).", "Our DFT code, PBEsol+U search for the lowest filling of the orbitals (36 atoms, 8 k-points, spin-polarised, light settings): 2.3 min on 4 vCPUs (Intel Xeon).", "Our DFT code, PBEsol+U relaxation (36 atoms, 24 k-points, spin-polarised, 5 steps): 19 s on 16 vCPUs (AMD EPYC).", "Our DFT code, PBEsol+U single point with band energies, 3 runs (36 atoms, 90 k-points, spin-polarised): from 59 s (bands at 54 k-points) to 86 s (bands at 70 k-points) on 16 vCPUs (AMD EPYC), summing to 3.6 min.", "Our DFT code, PBEsol+U DFPT permittivity and Born charges with their ground state (36 atoms, 32 k-points, further k-points of its own for the field's response, spin-polarised): 67 s on 16 vCPUs (AMD EPYC).", "phonopy, phonon spectrum and thermal properties from given force constants (18 atoms): 5 s on 4 vCPUs (AMD EPYC).", "phonopy, phonon density of states from given force constants (18 atoms): 3 s on 4 vCPUs (AMD EPYC).", "Together these used 59 vCPU-hours."]}}